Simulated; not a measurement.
{"series": "V adatoms on faces of Pd", "what_changes": "the face", "about": "These values are gathered from the members' own records, and the series may have further members that aren't given here. A pair of members is compared in the methods that have both. The methods disagree on it if two put it in opposite orders, each by more than any stated margin, and it's otherwise too close to tell if one is within that margin. Signs are counted likewise. A percentage is null where the mean size is within the margin. Agreement between methods doesn't show that they're right.", "quantities": [{"quantity": "barrier for hopping, in the easiest direction, in eV", "methods_and_checks": ["Plane-wave PAW in the DFT code. Sites and paths were searched on a learned potential that was corrected to each member's first method, and were converged in every semilocal one, while any hybrid's values are single points. A barrier for hopping is the highest saddle on the lowest route that was found from the adatom's lowest site to a copy of it, less that site's energy. On flat faces, mostly of metals, r²SCAN+rVV10's barriers have a median error of 26% against 87 measurements, which misses our mark of 20%."], "members": [{"member": "Pd(100)", "note": "Its own record lists a doubt, and the adatom is only metastable on the surface. A rearranged structure has an adsorption energy of -6.83 eV in PBEsol.", "PBEsol": 1.603, "r²SCAN+rVV10": 1.076, "RPBE": 1.359}, {"member": "Pd(111)", "note": "Its own record lists a doubt.", "PBEsol": 0.202, "r²SCAN+rVV10": 0.123, "RPBE": 0.146}], "agreement": {"margin": 0.02, "all methods": {"on_each_member's_sign": {"agree": 2, "disagree": 0}, "on_each_pair's_order": {"agree": 1, "disagree": 0}}, "r²SCAN+rVV10 against PBEsol": {"on_each_member's_sign": {"agree": 2, "disagree": 0}, "on_each_pair's_order": {"agree": 1, "disagree": 0}, "mean_difference": -0.303, "mean_absolute_difference_as_percent_of_the_mean_size": 33.6, "mean_absolute_difference_in_changes_between_members_as_percent_of_their_mean_size": 32.0}, "RPBE against PBEsol": {"on_each_member's_sign": {"agree": 2, "disagree": 0}, "on_each_pair's_order": {"agree": 1, "disagree": 0}, "mean_difference": -0.15, "mean_absolute_difference_as_percent_of_the_mean_size": 16.6, "mean_absolute_difference_in_changes_between_members_as_percent_of_their_mean_size": 13.4}}}, {"quantity": "adsorption energy, in eV", "methods_and_checks": ["Plane-wave PAW in the DFT code. Sites and paths were searched on a learned potential that was corrected to each member's first method, and were converged in every semilocal one, while any hybrid's values are single points. An adsorption energy is from the clean slab and the free atom, and is negative where the atom binds. Against 26 measured adsorption energies of metal atoms, nearly all on metals, r²SCAN+rVV10's median error is 26% (0.53 eV; always guessing the measured median gives 15%), and it binds too strongly in 21. That misses our mark of 10%."], "members": [{"member": "Pd(100)", "note": "Its own record lists a doubt, and the adatom is only metastable on the surface. A rearranged structure has an adsorption energy of -6.83 eV in PBEsol.", "PBEsol": -6.356, "r²SCAN+rVV10": -5.187, "RPBE": -5.095}, {"member": "Pd(111)", "note": "Its own record lists a doubt.", "PBEsol": -5.389, "r²SCAN+rVV10": -4.432, "RPBE": -4.203}], "agreement": {"margin": 0.02, "all methods": {"on_each_member's_sign": {"agree": 2, "disagree": 0}, "on_each_pair's_order": {"agree": 1, "disagree": 0}}, "r²SCAN+rVV10 against PBEsol": {"on_each_member's_sign": {"agree": 2, "disagree": 0}, "on_each_pair's_order": {"agree": 1, "disagree": 0}, "mean_difference": 1.06, "mean_absolute_difference_as_percent_of_the_mean_size": 18.1, "mean_absolute_difference_in_changes_between_members_as_percent_of_their_mean_size": 21.9}, "RPBE against PBEsol": {"on_each_member's_sign": {"agree": 2, "disagree": 0}, "on_each_pair's_order": {"agree": 1, "disagree": 0}, "mean_difference": 1.22, "mean_absolute_difference_as_percent_of_the_mean_size": 20.8, "mean_absolute_difference_in_changes_between_members_as_percent_of_their_mean_size": 7.8}}}]}